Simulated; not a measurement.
{"formula": "Sr8AuBi5", "space_group": "I-4", "property": "electric field gradients and quadrupole couplings", "method": {"name": "r²SCAN+rVV10", "program": "dft", "known_error": "These runs use's own PAW data, which differ from the ground state's."}, "notes": ["Spin–orbit coupling is left out, which can move the gradients at and beside Au and Bi. In our tests it moved some heavy elements' by next to nothing, and Bi's in Bi₂Se₃ by over half.", "The remaining notes are on the crystal's structure and ground state.", "The ground state's two gaps alone don't show whether spin–orbit coupling has inverted the bands.", "Without spin–orbit coupling, the gap in r²SCAN+rVV10 of a compound of Pb, Bi or Po can be far wider than the real one, as it is in PbTe and Bi₂Te₃.", "With spin–orbit coupling a gap in r²SCAN+rVV10 is usually too narrow, unless the bands are inverted, so it needn't be nearer the real one than the gap without."], "caution": "Some of these results are doubtful; see the notes after them.", "values": {"sites": {"Sr1": {"Vzz_1e21_V_per_m2": 4.9, "asymmetry": 0.51, "isotope": "87Sr", "quadrupole_coupling_size_MHz": 36.1, "highest_NQR_line_MHz": 5.89}, "Sr2": {"Vzz_1e21_V_per_m2": 3.54, "asymmetry": 0.44, "isotope": "87Sr", "quadrupole_coupling_size_MHz": 26.1, "highest_NQR_line_MHz": 4.29}, "Au": {"Vzz_1e21_V_per_m2": -3.82, "asymmetry": 0.0, "isotope": "197Au", "quadrupole_coupling_size_MHz": 50.6, "highest_NQR_line_MHz": 25.3}, "Bi1": {"Vzz_1e21_V_per_m2": 12.7, "asymmetry": 0.0, "Vzz_axis": "along c", "isotope": "209Bi", "quadrupole_coupling_size_MHz": 129, "highest_NQR_line_MHz": 21.5}, "Bi2": {"Vzz_1e21_V_per_m2": 20.1, "asymmetry": 0.86, "Vzz_axis": "at 80° to its shortest bond (to Sr)", "isotope": "209Bi", "quadrupole_coupling_size_MHz": 205, "highest_NQR_line_MHz": 32.1}}}, "structure": {"cell": {"a": 10.045, "c": 10.064}, "sites": [["Sr", "8g", 0.0707, 0.3257, 0.9515], ["Sr", "8g", 0.0759, 0.1817, 0.3135], ["Au", "2a", 0, 0, 0], ["Bi", "2c", 0, 0.5, 0.25], ["Bi", "8g", 0.1305, 0.2505, 0.6323]], "relaxed_in": "r²SCAN+rVV10", "starting_structure": "a calculated one from the Alexandria database"}, "ground_state": {"method": "r²SCAN+rVV10", "program": "dft", "energy_above_hull_meV_per_atom": 26, "magnetic_order": "none"}, "notes_on_the_results": {"notes": ["The gradients are for atoms at rest. Vzz is the tensor's principal value of largest size. A coupling is the size of eQVzz/h, for the isotope's tabulated quadrupole moment Q (Stone, IAEA, INDC(NDS)-0833, 2021, and for Bi arXiv:2503.19488). A site's number counts its element's sites in the structure's order.", "By Löwdin's projections in the DFT code, Bi1's p orbital along the axis of Vzz holds 1.31 electrons, and the two across it 1.34 each on average; Bi2's p orbital along the axis of Vzz holds 1.30 electrons, and the two across it 1.34 each on average. These counts move charge from anions to cations, so they compare only between sites with like neighbours, and to about 0.03 electron. In our tests an imbalance of under 0.2 electron followed the gradient poorly.", "The gradient at Au is less sure than the known error says. Those of linear gold(I) were 11 to 38% too small, and those of square-planar gold(III) up to 1.9 mm/s off, most of all where the measured one is near zero.", "Where the asymmetry is near 1, Vzz's sign and axis say little."]}, "run_times": {"this_property": ["r²SCAN+rVV10 single point with electric field gradients (14 atoms, 72 k-points): 19 s on 4 vCPUs (Intel Xeon).", "r²SCAN+rVV10 single point (14 atoms, 72 k-points): 45 s on 4 vCPUs (AMD EPYC).", "Together these used 4.3 vCPU-minutes."]}}